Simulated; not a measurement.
{"series": "A free film of HfO2 with faces that come from the fluorite cube's {100}, 2 layers of cations thick, with its lattice free, bare", "what_changes": "the phase and its face", "about": "These values are gathered from the members' own records, and the series may have further members that aren't given here. A pair of members is compared in the methods that have both. The methods disagree on it if two put it in opposite orders, each by more than any stated margin, and it's otherwise too close to tell if one is within that margin. Signs are counted likewise. A percentage is null where the mean size is within the margin. Agreement between methods doesn't show that they're right.", "quantities": [{"quantity": "the film's energy over the compound's usual crystal, in meV per cation", "methods_and_checks": ["Single points, in VASP unless another code is named, on r²SCAN+rVV10 structures that the learned potential PET-MAD searched, at 0 K with static nuclei. One-shot HSE06 is HSE06's energy and levels on r²SCAN+rVV10's orbitals, without self-consistency. r²SCAN+rVV10's bare surface energies, as means over Wulff shapes, against 17 measured on oxides, nearly all by calorimetry on powders: 28% off on average (our mark is 25%), and 7 are too large in size; the changes between them are 79% off (mark 50%), and 37 of 49 go the right way. This missed our marks. The measurements disagree too: monoclinic ZrO2 has 3.45 J/m² by its heat of solution (Radha et al., 2009), and 1.93 by that of adsorbing water (Drazin and Castro, 2015). r²SCAN+rVV10's shifts of the outer atoms, against 18 from diffraction on TiO2, Al2O3, MgO and ZnO: 64% off on average (our mark is 40%), and 12 are too large in size; 16 of 18 have the right sign. This missed our marks. A search with twice the effort, from another seed, found a lower form, by over 0.02 J/m², in 0 of 40 bare films that keep their phase. The largest gain was 0.00 J/m², or 0% of their mean surface energy. The records give the forms so found, but a film with no such start may have missed as much."], "members": [{"member": "monoclinic (P2₁/c), (001)", "note": "It has left its phase, as it was cut.", "r²SCAN+rVV10": 928.7, "r²SCAN": 748.4, "PBEsol": 699.0, "LDA": 884.9, "one-shot HSE06": 619.5, "HSE06": 618.8}, {"member": "polar orthorhombic (Pca2₁), (001)", "note": "It has left its phase, as it was cut. DFT relaxed no start in that phase.", "r²SCAN+rVV10": 929.2, "r²SCAN": 748.8, "PBEsol": 699.0, "LDA": 885.1, "one-shot HSE06": 619.7, "HSE06": 619.0}, {"member": "polar orthorhombic (Pca2₁), (010)", "note": "It has left its phase, as it was cut.", "r²SCAN+rVV10": 933.7, "r²SCAN": 753.2, "PBEsol": 704.8, "LDA": 891.5, "one-shot HSE06": 624.3, "HSE06": 623.6}, {"member": "polar orthorhombic (Pca2₁), (100)", "note": "It has left its phase, as it was cut. DFT relaxed no start in that phase.", "r²SCAN+rVV10": 933.5, "r²SCAN": 753.1, "PBEsol": 704.7, "LDA": 891.4, "one-shot HSE06": 626.1, "HSE06": 625.4}, {"member": "tetragonal (P4₂/nmc), (001)", "r²SCAN+rVV10": 933.5, "r²SCAN": 753.0, "PBEsol": 704.9, "LDA": 891.6, "one-shot HSE06": 626.6, "HSE06": 625.7}, {"member": "tetragonal (P4₂/nmc), (110)", "note": "It has left its phase, as it was cut.", "r²SCAN+rVV10": 929.3, "r²SCAN": 749.0, "PBEsol": 699.1, "LDA": 885.3, "one-shot HSE06": 620.5, "HSE06": 619.7}], "agreement": {"margin": 8.0, "all methods": {"on_each_member's_sign": {"agree": 6, "disagree": 0}, "on_each_pair's_order": {"agree": 0, "disagree": 0, "too_close_to_tell": 15}}, "r²SCAN against r²SCAN+rVV10": {"on_each_member's_sign": {"agree": 6, "disagree": 0}, "on_each_pair's_order": {"agree": 0, "disagree": 0, "too_close_to_tell": 15}, "mean_difference": -180.0, "mean_absolute_difference_as_percent_of_the_mean_size": 19.4, "mean_absolute_difference_in_changes_between_members_as_percent_of_their_mean_size": null}, "PBEsol against r²SCAN+rVV10": {"on_each_member's_sign": {"agree": 6, "disagree": 0}, "on_each_pair's_order": {"agree": 0, "disagree": 0, "too_close_to_tell": 15}, "mean_difference": -229.0, "mean_absolute_difference_as_percent_of_the_mean_size": 24.6, "mean_absolute_difference_in_changes_between_members_as_percent_of_their_mean_size": null}, "LDA against r²SCAN+rVV10": {"on_each_member's_sign": {"agree": 6, "disagree": 0}, "on_each_pair's_order": {"agree": 0, "disagree": 0, "too_close_to_tell": 15}, "mean_difference": -43.0, "mean_absolute_difference_as_percent_of_the_mean_size": 4.6, "mean_absolute_difference_in_changes_between_members_as_percent_of_their_mean_size": null}, "one-shot HSE06 against r²SCAN+rVV10": {"on_each_member's_sign": {"agree": 6, "disagree": 0}, "on_each_pair's_order": {"agree": 0, "disagree": 0, "too_close_to_tell": 15}, "mean_difference": -309.0, "mean_absolute_difference_as_percent_of_the_mean_size": 33.1, "mean_absolute_difference_in_changes_between_members_as_percent_of_their_mean_size": null}, "HSE06 against r²SCAN+rVV10": {"on_each_member's_sign": {"agree": 6, "disagree": 0}, "on_each_pair's_order": {"agree": 0, "disagree": 0, "too_close_to_tell": 15}, "mean_difference": -309.0, "mean_absolute_difference_as_percent_of_the_mean_size": 33.2, "mean_absolute_difference_in_changes_between_members_as_percent_of_their_mean_size": null}}}, {"quantity": "the film's gap, in eV", "methods_and_checks": ["Single points, in VASP unless another code is named, on r²SCAN+rVV10 structures that the learned potential PET-MAD searched, at 0 K with static nuclei. One-shot HSE06 is HSE06's energy and levels on r²SCAN+rVV10's orbitals, without self-consistency. The crystals' ionisation energies in HSE06, one-shot or self-consistent, against 9 from photoemission on oxides and GaN: 7% off on average (our mark is 10%), and 3 are too large in size; the changes between them are 71% off (mark 50%), and 24 of 27 go the right way. This missed our marks. A search with twice the effort, from another seed, found a lower form, by over 0.02 J/m², in 0 of 40 bare films that keep their phase. The largest gain was 0.00 J/m², or 0% of their mean surface energy. The records give the forms so found, but a film with no such start may have missed as much. One-shot gaps are wider than self-consistent ones by 10% in TiO2, 32% in CeO2, and within 5% of them in our other compounds that had both."], "members": [{"member": "monoclinic (P2₁/c), (001)", "note": "It has left its phase, as it was cut.", "r²SCAN+rVV10": 5.6, "one-shot HSE06": 6.9, "HSE06": 6.78}, {"member": "polar orthorhombic (Pca2₁), (001)", "note": "It has left its phase, as it was cut. DFT relaxed no start in that phase.", "r²SCAN+rVV10": 5.61, "one-shot HSE06": 6.91, "HSE06": 6.79}, {"member": "polar orthorhombic (Pca2₁), (010)", "note": "It has left its phase, as it was cut.", "r²SCAN+rVV10": 5.61, "one-shot HSE06": 6.91, "HSE06": 6.79}, {"member": "polar orthorhombic (Pca2₁), (100)", "note": "It has left its phase, as it was cut. DFT relaxed no start in that phase.", "r²SCAN+rVV10": 5.61, "one-shot HSE06": 6.91, "HSE06": 6.79}, {"member": "tetragonal (P4₂/nmc), (001)", "r²SCAN+rVV10": 5.61, "one-shot HSE06": 6.91, "HSE06": 6.79}, {"member": "tetragonal (P4₂/nmc), (110)", "note": "It has left its phase, as it was cut.", "r²SCAN+rVV10": 5.6, "one-shot HSE06": 6.9, "HSE06": 6.78}], "agreement": {"margin": 0.05, "all methods": {"on_each_member's_sign": {"agree": 6, "disagree": 0}, "on_each_pair's_order": {"agree": 0, "disagree": 0, "too_close_to_tell": 15}}, "one-shot HSE06 against r²SCAN+rVV10": {"on_each_member's_sign": {"agree": 6, "disagree": 0}, "on_each_pair's_order": {"agree": 0, "disagree": 0, "too_close_to_tell": 15}, "mean_difference": 1.3, "mean_absolute_difference_as_percent_of_the_mean_size": 23.2, "mean_absolute_difference_in_changes_between_members_as_percent_of_their_mean_size": null}, "HSE06 against r²SCAN+rVV10": {"on_each_member's_sign": {"agree": 6, "disagree": 0}, "on_each_pair's_order": {"agree": 0, "disagree": 0, "too_close_to_tell": 15}, "mean_difference": 1.18, "mean_absolute_difference_as_percent_of_the_mean_size": 21.0, "mean_absolute_difference_in_changes_between_members_as_percent_of_their_mean_size": null}}}, {"quantity": "the mean strain of the free lattice, in per cent", "methods_and_checks": ["Single points, in VASP unless another code is named, on r²SCAN+rVV10 structures that the learned potential PET-MAD searched, at 0 K with static nuclei. One-shot HSE06 is HSE06's energy and levels on r²SCAN+rVV10's orbitals, without self-consistency. It hasn't been checked against measurements. A search with twice the effort, from another seed, found a lower form, by over 0.02 J/m², in 0 of 40 bare films that keep their phase. The largest gain was 0.00 J/m², or 0% of their mean surface energy. The records give the forms so found, but a film with no such start may have missed as much."], "members": [{"member": "monoclinic (P2₁/c), (001)", "note": "It has left its phase, as it was cut.", "r²SCAN+rVV10": -1.45}, {"member": "polar orthorhombic (Pca2₁), (001)", "note": "It has left its phase, as it was cut. DFT relaxed no start in that phase.", "r²SCAN+rVV10": -1.1}, {"member": "polar orthorhombic (Pca2₁), (010)", "note": "It has left its phase, as it was cut.", "r²SCAN+rVV10": -1.33}, {"member": "polar orthorhombic (Pca2₁), (100)", "note": "It has left its phase, as it was cut. DFT relaxed no start in that phase.", "r²SCAN+rVV10": 0.68}, {"member": "tetragonal (P4₂/nmc), (001)", "r²SCAN+rVV10": 0.37}, {"member": "tetragonal (P4₂/nmc), (110)", "note": "It has left its phase, as it was cut.", "r²SCAN+rVV10": -0.76}]}]}